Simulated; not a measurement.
{"formula": "Sc2Pt3Al9", "space_group": "C2/c", "property": "relaxed structure and formation energy", "method": {"name": "r²SCAN", "program": "dft", "known_error": "On alloys and other crystals with few anions or none in our tests, it missed measured formation enthalpies by 0.05 eV per atom and volumes by 1.5% on average. Its competing phases and elements may have used any of our builds. Put on one zero, their energies agreed within 0.13 meV per atom in nine of ten, but about one magnetic run in fifty ended in another state."}, "notes": ["A learned potential took the relaxation's first steps, and DFT finished it. No distortion of lower symmetry was looked for, except any that an order of spins or orbitals brings, so the crystal may be unstable against one.", "The values with spin–orbit coupling rest on a further run, with no atom moved and the spins started along c. All the others leave it out.", "The hull is built from a list of measured and predicted phases of these elements, in the same method. Most of those were relaxed by a learned potential and then loosely by DFT, which in a few left the potential's cell as it was.", "In our tests the cohesive energies of 22 transition metals missed by 0.4 eV per atom on average, and a compound carries its elements' errors in proportion.", "The states at the Fermi level are averaged over about 0.1 eV.", "A label such as Pt1 counts that element's sites, in the structure's order.", "The formation energy is relative to hcp Sc (ferromagnetic in r²SCAN, unlike the real metal; the moments lower that metal by about 40 meV per Sc atom), fcc Pt and fcc Al.", "Our list of phases has no other structure of this formula, so none was compared.", "r²SCAN can give a metal moments that are too large, or that the real one lacks, and can choose the wrong order."], "values": {"formation_energy_eV_per_atom": -0.868, "energy_above_hull_meV_per_atom": 36, "cohesive_energy_eV_per_atom": 4.97, "band_gap_eV": 0.0, "states_at_fermi_level_per_eV_per_atom": 0.26, "unenhanced_sommerfeld_coefficient_mJ_per_K2_per_mol_of_atoms": 0.61, "density_g_per_cm3": 6.75, "volume_Å3_per_atom": 16.14, "magnetic_order": "ferromagnetic", "kind_of_order_is_decided_in_this_method": true, "net_moment_μB_per_formula_unit": 1.03, "formation_energy_with_spin_orbit_eV_per_atom": -0.863, "band_gap_with_spin_orbit_eV": 0.0, "states_at_fermi_level_with_spin_orbit_per_eV_per_atom": 0.27, "dimensions_of_bonding": 3, "is_polar": false, "nearest_neighbours_Å": {"Pt–Al": 2.49, "Sc–Al": 2.95}, "neighbours": {"Sc": "11 Al at 2.95 to 3.09 Å", "Pt1 and Pt2": "8 Al at 2.49 to 2.65 Å", "Al1 and Al3": "2 Pt at 2.49 to 2.50 Å, 6 Al at 2.73 to 2.78 Å and 2 Sc at 3.04 to 3.09 Å", "Al2": "3 Pt (1 at 2.53 and 2 at 2.62 Å), 6 Al at 2.73 to 3.19 Å and 3 Sc (1 at 2.98, 1 at 2.99 and 1 at 3.02 Å)", "Al4": "3 Pt (1 at 2.56, 1 at 2.64 and 1 at 2.65 Å), 9 Al (5 at 2.77 to 2.84 and 4 at 3.30 to 3.35 Å) and 2 Sc at 3.00 and 3.01 Å", "Al5": "3 Pt (1 at 2.53 and 2 at 2.61 Å), 6 Al (5 at 2.73 to 2.86 and 1 at 3.30 Å) and 3 Sc (1 at 2.95, 1 at 2.97 and 1 at 3.00 Å)"}, "shortest_distances_of_other_pairs_Å": {"Sc–Pt": 3.36}, "lowest_mixture_of_other_formulas": [{"formula": "Sc4Pt9Al24", "space_group": "P-1", "share_of_atoms": 0.826, "formation_energy_eV_per_atom": -0.949, "structure_is_by_analogy": true}, {"formula": "ScAl2", "space_group": "Fd-3m", "share_of_atoms": 0.12, "formation_energy_eV_per_atom": -0.53, "structure_is_from": "the Materials Project"}, {"formula": "ScPtAl2", "space_group": "Cmcm", "share_of_atoms": 0.054, "formation_energy_eV_per_atom": -1.048, "structure_is_by_analogy": true}], "energy_above_that_mixture_meV_per_atom": 36}, "structure": {"cell": {"a": 13.042, "b": 7.509, "c": 10.196, "beta": 115.14}, "sites": [["Sc", "8f", 0.1689, 0.0839, 0.2498], ["Pt", "4c", 0.25, 0.25, 0], ["Pt", "8f", 0.0858, 0.2424, 0.5003], ["Al", "4e", 0, 0.3693, 0.25], ["Al", "8f", 0.0578, 0.0803, 0.9225], ["Al", "8f", 0.1049, 0.3131, 0.7485], ["Al", "8f", 0.1066, 0.4144, 0.0669], ["Al", "8f", 0.2259, 0.4153, 0.4247]], "relaxed_in": "r²SCAN", "before_relaxation": {"source": "a calculated one from the Alexandria database", "space_group": "C2/c", "cell": {"a": 13.099, "b": 7.544, "c": 10.254, "beta": 115.02}, "sites": [["Sc", "8f", 0.1694, 0.0836, 0.2499], ["Pt", "4c", 0.25, 0.25, 0], ["Pt", "8f", 0.0859, 0.2422, 0.5], ["Al", "4e", 0, 0.3686, 0.25], ["Al", "8f", 0.0567, 0.0795, 0.9192], ["Al", "8f", 0.1053, 0.3128, 0.7485], ["Al", "8f", 0.1075, 0.4139, 0.0688], ["Al", "8f", 0.2252, 0.4149, 0.4217]]}}, "notes_on_the_results": {"notes": ["The relaxed crystal is itself among the listed phases, one from Alexandria."]}, "run_times": {"relaxation_and_ground_state": ["The learned potential PET-MAD, first guess at the structure, which DFT may not use (28 atoms): 10 s on 4 vCPUs (AMD EPYC).", "r²SCAN single point, 16 runs: from 9 s (28 atoms, 3×3×3 k-mesh, spin-polarised) to 9.2 min (112 atoms, 64 k-points, spin-polarised) on 16 vCPUs (AMD EPYC), summing to 20 min.", "r²SCAN relaxation, 2 runs (spin-polarised): 43 s (28 atoms, 100 k-points, 5 steps) and 2.5 min (56 atoms, 128 k-points, 4 steps) on 16 vCPUs (AMD EPYC).", "r²SCAN single point with band energies (28 atoms, 256 k-points, bands at 168 k-points, spin-polarised): 83 s on 16 vCPUs (AMD EPYC).", "r²SCAN single point with density of states (28 atoms, 48 k-points, 384-point k-mesh for the density of states, spin-polarised): 17 s on 16 vCPUs (AMD EPYC).", "r²SCAN+SOC single point with density of states (28 atoms, 48 k-points, 384-point k-mesh for the density of states): 1.9 min on 16 vCPUs (AMD EPYC).", "Together these used 7.1 vCPU-hours."]}}